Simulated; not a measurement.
{"formula": "YAl3C3", "space_group": "P6_3/mmc", "property": "surface energy and band edges", "of": {"face": "(0 0 0 1)", "terminations": ["AlC, with Al at 2.00 Å beneath it as cut", "Al, with C at 0.70 Å beneath it as cut"]}, "method": {"name": "r²SCAN on a slab", "program": "dft"}, "notes": ["Those differ slightly, which adds to the error of any difference between the runs, and can by itself fail a check.", "The cut breaks 9.9 Al–C (2.00 Å) bonds per nm², besides 9.9 Al–C (2.70 Å) contacts, for the two new faces together.", "The slab's two sides differ, so its energy and stress are their means, and any pair of numbers is in the order of the terminations.", "The slab is bare and stoichiometric. A learned potential (PET-OMat) chose its cut.", "The remaining notes are on the crystal's structure and ground state.", "In an intermetallic compound, boride, carbide or silicide of a transition metal, the gap in r²SCAN can be too wide as well as too narrow."], "caution": "Some of these results are doubtful; see the notes after them.", "values": {"mean_surface_energy_J_per_m2": null, "ionisation_energy_eV": null, "electron_affinity_eV": null}, "structure": {"cell": {"a": 3.421, "c": 17.275}, "sites": [["Y", "2a", 0, 0, 0], ["Al", "2c", "1/3", "2/3", 0.25], ["Al", "4f", "1/3", "2/3", 0.6342], ["C", "2d", "1/3", "2/3", 0.75], ["C", "4f", "1/3", "2/3", 0.0935]], "relaxed_in": "r²SCAN", "starting_structure": "a calculated one from the Materials Project", "slab": {"atoms": 28, "thickness_A": 34.6, "surface_cell": {"a": 3.42, "b": 3.42, "gamma": 120.0}}}, "ground_state": {"method": "r²SCAN", "program": "dft", "energy_above_hull_meV_per_atom": 0, "magnetic_order": "none"}, "notes_on_the_results": {"notes": ["As cut, the slab seems to have an electric field inside, from a polar cut or from charge that passes between its sides, and it wasn't relaxed. Another termination of this face needn't have one. Such a field tilts a slab's levels, and makes its energy depend on its thickness. So its figures are unreliable, and none is given as a value."], "on_the_method": {"known_error": "None applies, since it gives no value."}}, "run_times": {"this_property": ["The learned potential PET-OMat, first guess at the structure, which DFT may not use (14 atoms): 12 s on 4 vCPUs (AMD EPYC).", "The learned potential PET-OMat, screening and relaxations of candidate slabs, 4 runs: from 3.9 min (at most 128 atoms, 1 face) to 11 min (at most 128 atoms, 13 faces) on 16 vCPUs (AMD EPYC), summing to 25 min.", "r²SCAN single point, 5 runs: from 6 s (14 atoms, 162 k-points) to 36 s (28 atoms, 81 k-points, cell with vacuum) on 4 vCPUs (AMD EPYC), summing to 1.7 min.", "r²SCAN single point, 12 runs: from 7 s (14 atoms, 1,024 k-points) to 3.5 min (168 atoms, 32 k-points, cell with vacuum) on 16 vCPUs (AMD EPYC), summing to 14 min.", "r²SCAN relaxation in a fixed cell, 8 runs (cell with vacuum): from 13 s (28 atoms, 28 k-points, 6 steps) to 4.6 min (168 atoms, 18 k-points, 9 steps) on 16 vCPUs (AMD EPYC), summing to 12 min.", "r²SCAN single point with band energies (84 atoms, 18 k-points, bands at 23 k-points, cell with vacuum): 62 s on 16 vCPUs (AMD EPYC).", "r²SCAN single point with band energies, 2 runs (14 atoms, bands at 1 k-point): 6 s (128 k-points) and 6 s (162 k-points) on 4 vCPUs (AMD EPYC).", "HSE06 single point (14 atoms, 128 k-points): 18 s on 16 vCPUs (AMD EPYC).", "HSE06 single point, 2 runs (cell with vacuum): 4.9 min (28 atoms, 24 k-points) and 6.3 min (56 atoms, 5 k-points) on 16 vCPUs (AMD EPYC).", "HSE06 single point (112 atoms, 6 k-points, cell with vacuum): 2.6 h on 32 vCPUs (AMD EPYC).", "r²SCAN single point, 2 runs (160 k-points, cell with vacuum): 32 s (28 atoms) and 1.7 min (56 atoms) on 16 vCPUs (AMD EPYC).", "r²SCAN single point (28 atoms, 24 k-points, cell with vacuum): 29 s on 4 vCPUs (AMD EPYC).", "r²SCAN single point with band energies (56 atoms, 160 k-points, bands at 37 k-points, cell with vacuum): 2.3 min on 16 vCPUs (AMD EPYC).", "Together these used 103 vCPU-hours.", "These runs were for 5 cuts of its faces together."]}}